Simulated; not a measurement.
{"formula": "La8CoZn2", "space_group": "C2/m", "property": "magnetic ground state among collinear orders", "method": {"name": "r²SCAN", "program": "dft", "known_error": "On metals of V to Ni other than oxides and halides in our tests, it told rightly whether a magnet has a net moment or is an antiferromagnet in 82 of 96, made strong magnets' net moments 14% too large on average, and gave moments to 13 of 22 that have no magnetic order. Its competing phases and elements may have used any of our builds. Put on one zero, their energies agreed within 0.13 meV per atom in nine of ten, but about one magnetic run in fifty ended in another state."}, "notes": ["The moments are spins alone, and a site's is that within a sphere whose radius is about 0.4 of its atom's shortest bond.", "A label such as La1 counts that element's sites, in the structure's order.", "r²SCAN puts the magnetic metals Cr, Fe and Co too low in energy beside many of their compounds, so one that has been made can seem unstable, most of all where that element is among its competing phases.", "Plain r²SCAN's moments in the antiferromagnetic metals that we tested were about right where the measured ones are large, but 1 to 2 μB too high where those are about 2 μB or less. Plain r²SCAN also gives moments, small or large, to many metals that have no magnetic order."], "caution": "Some of these results are doubtful; see the notes after them.", "values": {"magnetic_order": "antiferromagnetic", "kind_of_order_is_decided_in_this_method": true, "net_moment_μB_per_formula_unit": 0.0, "site_moments_μB": {"La1": [0.08, -0.08], "La2": [0.04, -0.04], "Co": [1.51, -1.51]}, "list_of_orders": [{"order": "the ground state's order (spins opposed in all of the Co–Co pairs at 5.23 Å, none at 6.93 Å and half at 9.75 Å)", "energy_meV_per_magnetic_atom": -4.3}, {"order": "parallel spins", "energy_meV_per_magnetic_atom": 0}, {"order": "spins opposed in none of the Co–Co pairs at 5.23 Å, all at 6.93 Å and none at 9.75 Å", "energy_meV_per_magnetic_atom": 8.5}, {"order": "spins opposed in all of the Co–Co pairs at 5.23 Å, all at 6.93 Å and half at 9.75 Å", "energy_meV_per_magnetic_atom": 10.1}]}, "structure": {"cell": {"a": 18.698, "b": 5.259, "c": 6.904, "beta": 101.78}, "sites": [["La", "4i", 0.088, 0, 0.4385], ["La", "4i", 0.1579, 0, 0.9534], ["La", "4i", 0.2976, 0, 0.6953], ["La", "4i", 0.4738, 0, 0.2008], ["Co", "2a", 0, 0, 0], ["Zn", "4i", 0.3085, 0, 0.2624]], "relaxed_in": "r²SCAN", "starting_structure": "a calculated one from the Alexandria database"}, "ground_state": {"method": "r²SCAN", "program": "dft", "energy_above_hull_meV_per_atom": 45}, "notes_on_the_results": {"notes": ["By their coarse meshes of k-points, the list's energies can be several meV off.", "Spins are opposed in all of the Co–Co pairs at 5.26 Å and in none at 6.90 Å. The spins form alternating (110) layers, 5.1 Å apart.", "This is the lowest state found from 12 collinear starts. The list's distances and energies, per Co, are from rougher runs with fewer k-points, on the structure relaxed from parallel spins. With the two compared states relaxed and with the full k-points, this state lies 9.3 meV per Co below parallel spins. The list leaves out further states, from +10.5 up."]}}